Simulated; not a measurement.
{"formula": "Sc4MgRh2Pd", "space_group": "R-3m", "property": "relaxed structure and formation energy", "method": {"name": "r²SCAN", "program": "dft", "known_error": "On alloys and other crystals with few anions or none in our tests, it missed measured formation enthalpies by 0.05 eV per atom and volumes by 1.5% on average. Its competing phases and elements may have used any of our builds. Put on one zero, their energies agreed within 0.13 meV per atom in nine of ten, but about one magnetic run in fifty ended in another state."}, "notes": ["A learned potential took the relaxation's first steps, and DFT finished it. No distortion of lower symmetry was looked for, except any that an order of spins or orbitals brings, so the crystal may be unstable against one.", "The hull is built from a list of measured and predicted phases of these elements, in the same method. Most of those were relaxed by a learned potential and then loosely by DFT, which in a few left the potential's cell as it was.", "In our tests the cohesive energies of 22 transition metals missed by 0.4 eV per atom on average, and a compound carries its elements' errors in proportion.", "The states at the Fermi level are averaged over about 0.1 eV.", "A label such as Sc1 counts that element's sites, in the structure's order.", "Our list of phases has no other structure of this formula, so none was compared."], "structure": {"cell": {"a": 4.662, "c": 22.959}, "sites": [["Sc", "6c", 0, 0, 0.129], ["Sc", "6c", 0, 0, 0.3797], ["Mg", "3a", 0, 0, 0], ["Rh", "6c", 0, 0, 0.2521], ["Pd", "3b", 0, 0, 0.5]], "relaxed_in": "r²SCAN", "before_relaxation": {"source": "a calculated one from the Alexandria database", "space_group": "R-3m", "cell": {"a": 4.683, "c": 23.061}, "sites": [["Sc", "6c", 0, 0, 0.1289], ["Sc", "6c", 0, 0, 0.3796], ["Mg", "3a", 0, 0, 0], ["Rh", "6c", 0, 0, 0.2524], ["Pd", "3b", 0, 0, 0.5]]}}, "values": {"formation_energy_eV_per_atom": -0.739, "energy_above_hull_meV_per_atom": 50, "cohesive_energy_eV_per_atom": 4.84, "band_gap_eV": 0.0, "states_at_fermi_level_per_eV_per_atom": 0.62, "unenhanced_sommerfeld_coefficient_mJ_per_K2_per_mol_of_atoms": 1.46, "density_g_per_cm3": 5.95, "volume_Å3_per_atom": 18.01, "magnetic_order": "none", "dimensions_of_bonding": 3, "is_polar": false, "nearest_neighbours_Å": {"Sc–Pd": 2.76, "Sc–Rh": 2.81, "Sc–Mg": 2.9}, "neighbours": {"Sc1": "4 Rh (1 at 2.83 and 3 at 2.91 Å), 3 Pd at 2.83 Å, 1 Mg at 2.96 Å and 6 Sc (3 at 3.20 and 3 at 3.29 Å)", "Sc2": "1 Pd at 2.76 Å, 4 Rh (3 at 2.81 and 1 at 2.93 Å), 3 Mg at 2.90 Å and 6 Sc (3 at 3.29 and 3 at 3.43 Å)", "Mg": "8 Sc (6 at 2.90 and 2 at 2.96 Å) and 6 Rh at 3.27 Å", "Rh": "8 Sc at 2.81 to 2.93 Å and 3 Mg at 3.27 Å", "Pd": "8 Sc (2 at 2.76 and 6 at 2.83 Å) [cube]"}, "shortest_distances_of_other_pairs_Å": {"Rh–Pd": 3.33}, "lowest_mixture_of_other_formulas": [{"formula": "ScRh", "space_group": "Pm-3m", "share_of_atoms": 0.5, "formation_energy_eV_per_atom": -1.075, "structure_is_from": "the Materials Project"}, {"formula": "Sc5Mg4Pd2", "space_group": "Pbam", "share_of_atoms": 0.306, "formation_energy_eV_per_atom": -0.387, "structure_is_by_analogy": true}, {"formula": "Sc2Pd", "space_group": "Fd-3m", "share_of_atoms": 0.125, "formation_energy_eV_per_atom": -0.662, "structure_is_from": "the Materials Project"}, {"formula": "Sc2MgPd2", "space_group": "P4/mbm", "share_of_atoms": 0.069, "formation_energy_eV_per_atom": -0.738, "structure_is_from": "OQMD"}], "energy_above_that_mixture_meV_per_atom": 50}, "notes_on_the_results": {"notes": ["The formation energy is relative to hcp Sc (ferromagnetic in r²SCAN, unlike the real metal; the moments lower that metal by about 40 meV per Sc atom), hcp Mg, fcc Rh and fcc Pd (ferromagnetic in r²SCAN, unlike the real metal; the moments lower that metal by about 10 meV per Pd atom).", "No lower state came from starting with parallel or opposed spins."]}, "run_times": {"relaxation_and_ground_state": ["The learned potential PET-MAD, first guess at the structure, which DFT may not use (8 atoms): 11 s on 4 vCPUs (AMD EPYC).", "r²SCAN single point, 9 runs: from 6 s (8 atoms, 256 k-points, light settings) to 33 s (16 atoms, 128 k-points, spin-polarised, light settings) on 4 vCPUs (AMD EPYC), summing to 2.9 min.", "r²SCAN single point, 2 runs (16 atoms, 128 k-points, spin-polarised, light settings): 18 to 21 s each on 16 vCPUs (AMD EPYC).", "r²SCAN relaxation (8 atoms, 256 k-points, 5 steps): 19 s on 4 vCPUs (AMD EPYC).", "r²SCAN single point with band energies (8 atoms, 338 k-points, bands at 154 k-points): 20 s on 4 vCPUs (AMD EPYC).", "Together these used 25 vCPU-minutes."]}}